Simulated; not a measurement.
{"layers_of": "(CH3)3CN", "formula": "C4H9N", "series": "Only the coverage changes.", "face": "tetragonal WSi₂(112)", "about": "Part of a network of reactions for the thermal atomic layer deposition of WSi2 on itself. The slab was cut from the crystal at rev-vdW-DF2's lattice (a = 3.226, c = 7.858 Å), and is 8.4 Å thick, with its lowest 57% of atoms held and Si outermost. In rev-vdW-DF2 it had the lowest surface energy of 19 endings of 9 low-index faces that aren't polar, each in its smallest cell, at chemical potentials midway between those of the film's equilibria with its two neighbouring solids. In rev-vdW-DF2's tests of this slab with Cl, CO and an adatom, a finer k-mesh than the energies' moved an energy of adsorption by up to 0.005 eV (0.3%), a wider cell (where the site was the same) by 0.04 eV (2.4%), and more held layers by 0.09 eV (5.5%), where the percentages are of those energies' mean size. Its outer atoms shift off their symmetric places, in patterns that lie within 0.02 eV a cell of one another. The film is taken to be this form of the crystal, though it may grow in another, or be amorphous.", "method": "Plane-wave PAW DFT in our DFT code. rev-vdW-DF2 made the structures and vibrations, from starts that learned potentials proposed, and r²SCAN+rVV10, optB88-vdW and RPBE are single points on those structures. optB88-vdW is close kin to rev-vdW-DF2, so their agreement shows little. RPBE has no dispersion, so it binds large fragments too weakly, to the slab and to each other. A star marks what is adsorbed. Energies are electronic, with no zero-point energy unless they say so. PET-MAD ran with D3 dispersion. The slab is W24Si60, with its lowest 48 atoms held, in a cell of 1.24 nm² by 27.5 Å, with a dipole correction. Its k-mesh is 2×2 shifted for structures and 3×3 for energies, which are extrapolated from a Gaussian smearing of 0.2 eV. Each energy had a search for lower electronic states. rev-vdW-DF2's also tested for a magnet, and the other methods have spin only where it found one. Each layer is the lowest that was found with every copy whole and touching the slab, and with no atom of the slab over about 1.8 Å from its site. It has to repeat with the cell, so an order that doesn't fit is missed. Copies may not come within bonding distance, of about 1.25 single bonds, except by metal, Si or B atoms, or as bare P. Nothing here tests a layer against breaking up, or against a compound of the film. The cell holds only a few copies, and some counts can't pack evenly in it. So where the binding jumps, and by how much, depends on the cell as well as on the ligand. ", "known_errors": ["Against 9 binding energies of H, O and small molecules on Ru, Rh and Ir, derived from measurements, the mean absolute error was 0.33 eV (29% of the mean size) in rev-vdW-DF2, 0.49 (43%) in r²SCAN+rVV10, 0.33 (29%) in optB88-vdW and 0.29 (25%) in RPBE. In rev-vdW-DF2, all of them were too strong. RPBE's error is mostly that of NH₃ and two alkanes, which it binds too weakly or not at all. In rev-vdW-DF2, 7 differences between them of over 0.2 eV (0.61 on average) were 25% off, and 100% had the right sign. So rev-vdW-DF2 missed our pass mark (0.2 eV and 25%, with differences under 50% off and 85% right in sign). Trends between faces are barely tested. No measured case had a halogen, a precursor or a large ligand, or was on Mo or a compound.", "Against the 7 densest layers seen in vacuum on Ru and Rh, the mean absolute error was 0.10 of a layer (17% of the mean size) in rev-vdW-DF2, 0.14 (23%) in r²SCAN+rVV10, 0.10 (17%) in optB88-vdW and 0.08 (14%) in RPBE. Ours end where one more molecule binds by under 30 kT, partly at assumed temperatures, and Cl's and Br's were 56% and 31% too dense in rev-vdW-DF2, though slow sticking may limit the measured ones. Against 2 measured falls of binding with coverage on Ru, the mean absolute error was 0.18 eV (41% of the mean size) in rev-vdW-DF2, 0.15 (34%) in r²SCAN+rVV10, 0.18 (40%) in optB88-vdW and 0.07 (16%) in RPBE. So rev-vdW-DF2 met our pass mark (20% in the layers, and 0.2 eV and 50% in the falls). No measured case was of a large ligand, or on Mo or a compound.", "For 42 random fragments and faces, a search twice as long from another seed differed by 0.010 eV a copy on average over 216 counts (4% of their mean change with coverage), and 0.24 at worst, where no atom of the slab had moved by over 0.8 Å. Where one had, it was 0.037 eV a copy on average over 69 counts (11% of their mean change with coverage), and 0.23 at worst.", "In 54 random cases with no spin in the narrower cells, VASP's r²SCAN+rVV10 gave the changes in a copy's mean energy with coverage within 0.011 eV of this program's on average (2.4% of their mean size), and 0.05 eV at worst."], "search": "At each count the learned potential PET-MAD began 48 to 96 relaxations, of ordered and random arrangements and of changes to the lowest. Another learned potential also ranked the lowest, with short anneals. DFT relaxed up to 4 of each count, and a lower one may exist.", "reaction": "4 CH4(g) + NH3(g) → (CH3)3CN* + 5 H2(g)", "how_to_read": "A further copy's energy is the mean for those added since the row before. Structures have z from the clean slab's highest atom, and leave out H. Distances between copies leave out H.", "clean_face_in_rev-vdW-DF2": {"sides_Å": [[12.88, 0.0], [-3.26, 9.66]], "repeats_of_its_smallest_cell": 6, "work_function_eV": 4.63, "highest_atoms_Å": "Si 4.67 4.68 -1.62; Si 7.90 1.46 -1.62; Si 11.11 4.68 -1.62; Si 1.46 1.46 -1.62; Si 1.44 7.89 -1.62; Si 7.88 7.90 -1.62; W 7.12 3.92 -1.21; W 10.36 0.70 -1.21; W 0.68 3.92 -1.21; W 3.92 0.70 -1.21; W 3.89 7.14 -1.21; W 10.33 7.14 -1.21; Si 6.29 6.27 -0.50; Si 9.53 3.05 -0.50; Si -0.15 6.27 -0.50; Si 3.09 3.05 -0.50; Si 3.06 9.49 -0.50; Si 9.50 9.49 -0.50; Si 5.70 2.22 0.00; Si 5.67 8.66 0.00; Si 12.14 2.22 0.00; Si -0.76 8.66 0.00; Si 2.47 5.44 0.00; Si 8.91 5.44 0.00"}, "layers": [{"copies": 1, "per_nm²": 0.8, "each_further_copy_eV": {"rev-vdW-DF2": 1.74, "r²SCAN+rVV10": 2.09, "optB88-vdW": 1.64, "RPBE": 3.66, "range": "2.02 eV, 88% of their mean size (0.45 eV without RPBE)", "signs": "agree"}, "in_rev-vdW-DF2": {"copies_by_their_bonds": {"N to 2 Si and 1 W": 1}, "bonds_to_the_slab_Å": {"N–Si": "1.81 to 1.85", "N–W": "2.29"}, "mean_bader_charge_e": -1.43, "work_function_eV": 4.1, "largest_move_of_a_slab_atom_Å": 0.38, "structure_Å": "C 8.68 1.90 2.30; C 10.17 2.08 2.04; C 10.66 3.38 2.68; C 10.94 0.89 2.62; N 10.45 2.18 0.54"}}, {"copies": 2, "per_nm²": 1.6, "each_further_copy_eV": {"rev-vdW-DF2": 1.81, "r²SCAN+rVV10": 2.12, "optB88-vdW": 1.69, "RPBE": 3.82, "range": "2.13 eV, 90% of their mean size (0.43 eV without RPBE)", "signs": "agree"}, "mean_of_all_copies_eV": {"rev-vdW-DF2": 1.77, "r²SCAN+rVV10": 2.1, "optB88-vdW": 1.66, "RPBE": 3.74}, "in_rev-vdW-DF2": {"copies_by_their_bonds": {"N to 2 Si and 1 W": 2}, "bonds_to_the_slab_Å": {"N–Si": "1.82 to 1.85", "N–W": "2.29 to 2.30"}, "to_the_nearest_other_copy_Å": "4.31", "mean_bader_charge_e": -1.44, "work_function_eV": 3.71, "largest_move_of_a_slab_atom_Å": 0.3, "structure_Å": "C -4.21 8.33 2.33; C -2.72 8.50 2.05; C -2.22 9.80 2.70; C -1.95 7.31 2.63; N -2.46 8.61 0.55; C 2.22 8.33 2.33; C 3.72 8.50 2.05; C 4.22 9.80 2.70; C 4.49 7.31 2.63; N 3.98 8.61 0.55"}}, {"copies": 3, "per_nm²": 2.4, "each_further_copy_eV": {"rev-vdW-DF2": 2.37, "r²SCAN+rVV10": 2.72, "optB88-vdW": 2.17, "RPBE": 4.39, "range": "2.22 eV, 76% of their mean size (0.55 eV without RPBE)", "signs": "agree"}, "mean_of_all_copies_eV": {"rev-vdW-DF2": 1.97, "r²SCAN+rVV10": 2.31, "optB88-vdW": 1.83, "RPBE": 3.96}, "in_rev-vdW-DF2": {"copies_by_their_bonds": {"N to 2 Si and 1 W": 2, "N to 2 Si": 1}, "bonds_to_the_slab_Å": {"N–Si": "1.79 to 1.85", "N–W": "2.29 to 2.33"}, "to_the_nearest_other_copy_Å": "3.41 to 3.97", "mean_bader_charge_e": -1.45, "work_function_eV": 3.39, "largest_move_of_a_slab_atom_Å": 0.47, "structure_Å": "C -4.18 8.51 2.34; C -2.69 8.70 2.05; C -2.19 10.05 2.59; C -1.91 7.58 2.71; N -2.43 8.69 0.55; C 2.18 8.24 2.31; C 3.67 8.45 2.05; C 4.14 9.75 2.72; C 4.47 7.28 2.62; N 3.95 8.60 0.56; C 10.63 2.26 3.49; C 10.58 3.47 2.54; C 11.87 4.28 2.73; C 9.33 4.27 2.89; N 10.51 2.95 1.15"}}, {"copies": 4, "per_nm²": 3.2, "each_further_copy_eV": {"rev-vdW-DF2": 2.37, "r²SCAN+rVV10": 2.76, "optB88-vdW": 2.14, "RPBE": 4.53, "range": "2.39 eV, 81% of their mean size (0.62 eV without RPBE)", "signs": "agree"}, "mean_of_all_copies_eV": {"rev-vdW-DF2": 2.07, "r²SCAN+rVV10": 2.42, "optB88-vdW": 1.91, "RPBE": 4.1}, "in_rev-vdW-DF2": {"copies_by_their_bonds": {"N to 2 Si and 1 W": 2, "N to 2 Si": 2}, "bonds_to_the_slab_Å": {"N–Si": "1.80 to 1.85", "N–W": "2.32"}, "to_the_nearest_other_copy_Å": "3.42 to 3.43", "mean_bader_charge_e": -1.46, "work_function_eV": 3.14, "largest_move_of_a_slab_atom_Å": 0.51, "structure_Å": "C -4.21 8.42 2.33; C -2.73 8.65 2.04; C -2.26 10.00 2.60; C -1.91 7.53 2.69; N -2.46 8.67 0.55; C 2.23 8.43 2.33; C 3.71 8.65 2.04; C 4.18 10.00 2.60; C 4.52 7.53 2.69; N 3.98 8.67 0.55; C 5.47 4.25 2.76; C 4.18 3.44 2.57; C 4.23 2.25 3.54; C 2.93 4.26 2.92; N 4.09 2.91 1.19; C 10.66 2.25 3.55; C 10.62 3.44 2.57; C 11.91 4.24 2.76; C 9.37 4.26 2.92; N 10.53 2.91 1.19"}}, {"copies": 5, "per_nm²": 4.0, "each_further_copy_eV": {"rev-vdW-DF2": 4.13, "r²SCAN+rVV10": 4.2, "optB88-vdW": 4.04, "RPBE": 7.32, "range": "3.28 eV, 67% of their mean size (0.16 eV without RPBE)", "signs": "agree"}, "mean_of_all_copies_eV": {"rev-vdW-DF2": 2.48, "r²SCAN+rVV10": 2.78, "optB88-vdW": 2.33, "RPBE": 4.74}, "in_rev-vdW-DF2": {"copies_by_their_bonds": {"N to 2 Si and 1 W": 4, "N to 1 Si": 1}, "bonds_to_the_slab_Å": {"N–Si": "1.63 to 1.86", "N–W": "2.29 to 2.43"}, "to_the_nearest_other_copy_Å": "3.04 to 3.17", "mean_bader_charge_e": -1.42, "work_function_eV": 3.38, "largest_move_of_a_slab_atom_Å": 0.43, "structure_Å": "C 10.89 0.82 2.58; C 10.14 2.00 1.99; C 8.66 1.75 2.09; C 10.57 3.26 2.75; N 10.49 2.16 0.53; C -2.67 8.81 3.37; C -1.24 8.29 3.17; C -0.40 8.78 4.37; C -1.31 6.76 3.20; N -0.66 8.77 1.93; C 0.88 4.47 2.61; C 1.95 3.56 2.06; C 1.57 2.11 2.22; C 3.20 3.72 2.94; N 2.18 3.94 0.61; C 7.68 6.75 2.60; C 6.91 5.56 2.04; C 7.26 4.33 2.86; C 5.42 5.74 2.16; N 7.25 5.45 0.56; C 4.61 8.59 3.16; C 3.41 8.66 2.17; C 2.55 9.88 2.53; C 2.52 7.45 2.40; N 3.87 8.69 0.67"}}, {"copies": 6, "per_nm²": 4.8, "mean_of_all_copies_eV": {"rev-vdW-DF2": 2.94, "r²SCAN+rVV10": 3.29, "optB88-vdW": 2.75, "RPBE": 5.22}, "in_rev-vdW-DF2": {"copies_by_their_bonds": {"N to 2 Si and 1 W": 3, "N to 1 Si": 2, "N to 2 Si": 1}, "bonds_to_the_slab_Å": {"N–Si": "1.61 to 1.86", "N–W": "2.31 to 2.33"}, "to_the_nearest_other_copy_Å": "2.94 to 3.07", "mean_bader_charge_e": -1.39, "work_function_eV": 3.6, "largest_move_of_a_slab_atom_Å": 1.44, "structure_Å": "C 6.18 3.03 4.39; C 5.68 1.75 3.69; C 6.67 0.60 4.11; C 4.35 1.39 4.40; N 5.57 1.94 2.25; C 0.98 6.76 3.60; C 0.57 7.43 2.26; C 1.43 8.67 2.06; C -0.86 7.91 2.48; N 0.68 6.48 1.09; C 8.75 1.86 2.24; C 10.19 2.21 1.96; C 10.39 3.61 2.56; C 11.12 1.18 2.61; N 10.44 2.26 0.47; C 6.26 8.01 2.68; C 5.37 6.99 2.00; C 5.77 5.57 2.33; C 3.99 7.30 2.50; N 5.42 7.21 0.50; C 8.10 5.98 4.66; C 9.23 6.71 3.90; C 9.19 8.20 4.32; C 10.55 6.08 4.46; N 9.13 6.59 2.45; C 2.11 1.89 2.08; C 1.98 3.41 2.02; C 0.60 3.74 2.53; C 3.05 4.04 2.90; N 2.19 3.93 0.58"}}], "denser_layers": "The search stopped once further copies bound over 3.5 eV more weakly than a lone one on PET-MAD. ", "whether_the_methods_agree_on_further_copies": {"margin_eV": 0.05, "on_each_member's_sign": {"agree": 5, "disagree": 0}, "on_each_pair's_order": {"agree": 8, "disagree": 0, "too_close_to_tell": 2}}, "doubts": ["Some of these results are doubtful; see the notes after them."], "notes_on_the_results": {"doubts": ["With 6 in the cell, atoms of the slab move by up to 1.4 Å, which the listed structures don't show. So those energies include a lifting of atoms or a rebuilding of the face, which wasn't searched for itself. They can lie several eV a cell above the lowest, so no further copy's energy is listed between such a row and the next."]}, "run_times": ["a search for a fragment's layers with the learned potential PET-MAD (168 atoms): 3,169 s on 16 vCPUs (AMD EPYC).", "anneals by molecular dynamics, and relaxations with a learned potential, and not DFT, 6 runs (98 to 168 atoms): 30 to 96 s each on one shared H100.", "relaxations with a learned potential, and not DFT, 6 runs (98 to 168 atoms): 1 to 3 s each on one shared H100.", "rev-vdW-DF2 relaxation of a slab in our DFT code, 23 runs (84 to 168 atoms): 26 to 343 s each on 16 vCPUs (AMD EPYC, Intel Xeon).", "rev-vdW-DF2 single point on a slab in our DFT code, with a search for lower electronic states, 8 runs (84 to 168 atoms): 15 to 397 s each on 16 vCPUs (AMD EPYC).", "r²SCAN+rVV10 single point on a slab in our DFT code, with a search for lower electronic states, 7 runs (84 to 168 atoms): 90 to 602 s each on 16 vCPUs (AMD EPYC, Intel Xeon).", "optB88-vdW single point on a slab in our DFT code, with a search for lower electronic states, 7 runs (84 to 168 atoms): 30 to 245 s each on 16 vCPUs (AMD EPYC, Intel Xeon).", "RPBE single point on a slab in our DFT code, with a search for lower electronic states, 7 runs (84 to 168 atoms): 39 to 135 s each on 16 vCPUs (AMD EPYC, Intel Xeon)."]}